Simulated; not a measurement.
{"material": "amorphous SiO₂/largely crystalline HfO₂ with an oxide layer of 75% Gd and 25% Ca", "family": "dipole layers between amorphous silica and largely crystalline hafnia", "design": {"dopant": "Gd", "codopant": "Ca", "share": 25}, "added_cations_1e14_per_cm2": {"Ca": 1.81, "Gd": 5.44}, "method": "Learned potentials made this structure. NEP89 quenched the two films, and PET-MAD relaxed them, and then, with every mass set to 25 u, melted the middle of the stack at 5000 K, held it at 3200 K for 4.5 ps, cooled it to 1400 K in 9 ps and then to 100 K, and relaxed it. r²SCAN in VASP at 420 eV (PAW, Γ point, dipole correction) then relaxed it for up to 12 steps, towards 0.12 eV/Å. Atoms tagged 0 stayed where the potentials put them, and those tagged 2 moved as one body. A threshold shift is the vacuum step of a blank, which is the same stack with a layer of HfO₂, less this stack's. The learned potential is poor for open 4f shells, so it melted Y in place of Gd, and only the DFT relaxation tells the two apart. There Gd is trivalent, with its 4f electrons held in the core, so their levels are left out of the gap. Our DFT code has no PAW file of Eu, Gd or Yb with 4f in the core, so VASP calculated these cells. The undoped ones are our DFT code's.", "check_against_measurements": "This method missed its check: for six elements, differences between mean shifts were 0.32 V off, where 0.25 was allowed and predicting no change gives 0.44. That supports a large change's direction, and not its size. The other quantities are unchecked. No measured shift was compared for Ca. Measured with Gd alone, in other stacks: about −0.35 V from a cap of unknown dose, though +0.11 V without the gate's silicon overlayer (Caraveo-Frescas et al., Applied Physics Letters, 2012).", "limits": "There is no silicon channel, gate metal or fixed charge, and the layer was put at the interface by hand. The potentials have no explicit long-range electrostatics. PET-MAD's energies favour large dipoles more than r²SCAN's do, so it probably exaggerates differences between layers. The slab's free faces can set its gap. The melt's height is fixed by an assumed volume for each oxide, which the added thickness mostly repeats.", "note": "This is one small glass. Its step scatters from glass to glass by 0.6 to 1.2 V, depending on the layer, so only the mean of many is a prediction. A state's shares are of its weight inside VASP's PAW spheres, and another division would give other shares.", "zero_of_the_shifts": "The blank only adds HfO₂ to HfO₂, which should shift nothing, yet its vacuum step lies 0.26 ± 0.05 V from that of the stack with no layer, for an unknown cause. So the zero of these shifts is unsure by about that much, and those from the blank were mostly more negative than the measured ones.", "threshold_shift_of_all_cells_V": {"mean": -0.67, "standard_error": 0.079, "cells": 127, "mean_from_the_stack_with_no_layer": -0.409}, "r2SCAN": {"vacuum_step_hafnia_less_silica_eV": 1.215, "slab_gap_eV": 3.044, "highest_filled_state_shares": {"O": 0.94, "Si": 0.0, "Hf": 0.06, "Gd": 0.0, "Ca": 0.0}, "lowest_empty_state_shares": {"O": 0.48, "Si": 0.43, "Hf": 0.0, "Gd": 0.08, "Ca": 0.01}, "threshold_shift_V": -2.633, "largest_force_left_eV_per_angstrom": 0.105, "dopants": {"Ca": {"effective_coordination_number": 4.01, "oxygen_bond_angstrom": 2.283, "share_of_its_oxygens_on_Si": 0.75, "share_of_its_oxygens_on_Hf": 0.38}, "Gd": {"effective_coordination_number": 5.39, "oxygen_bond_angstrom": 2.306, "share_of_its_oxygens_on_Si": 0.66, "share_of_its_oxygens_on_Hf": 0.59}}, "Si_O_Si_bridges": 36, "oxygens_on_one_Si": 24, "O_O_bonds": 0}, "structure_from_the_learned_potentials": {"cell_angstrom": [10.5, 10.5, 29.0], "elements": "O O O O O O Si O O O O O Si Si O O Si O O Si O O Si Si O O O Si O Si Si O O O O O Si O O O Si O O Si Si Si O Si Si Si Si Si O O Si Si O O O O O Si O O Si O O O O O O O Hf O Hf Hf O Hf Hf Hf O Hf O O O O O O O Hf Hf O Hf Hf O O O O Hf O O O Hf O O O O Hf O O O O O Hf O O O Hf Hf Hf O Hf O O O Hf Hf O O O O O O O O O O Hf Hf O O O Hf O O O Gd Gd O Gd O Gd O O Ca Gd O O Ca O Gd O O", "tags": "1101110100001111010000111111010101100110101000101111100111111001100000012111212122221221212121112122112121121112211121111222212211221222212111221111111111111111111", "positions_angstrom": [[8.875, 3.83, 11.25], [0.826, 9.375, 17.823], [5.738, 10.232, 6.21], [5.113, 9.278, 12.606], [1.148, 2.524, 16.076], [7.485, 1.519, 11.735], [6.43, 6.566, 7.438], [1.182, 6.043, 11.919], [1.25, 0.537, 7.323], [0.655, 1.933, 5.203], [3.642, 8.702, 6.648], [6.142, 5.999, 8.96], [4.714, 3.625, 10.962], [4.892, 6.42, 9.906], [10.049, 1.19, 9.017], [7.327, 9.122, 10.834], [0.728, 7.141, 7.839], [2.183, 1.872, 9.386], [9.621, 7.134, 5.292], [8.644, 1.46, 8.177], [10.139, 5.967, 7.596], [3.02, 0.403, 5.53], [3.857, 3.102, 14.001], [7.953, 0.911, 13.192], [5.495, 7.154, 11.174], [7.057, 10.294, 13.982], [0.998, 10.365, 11.451], [9.637, 5.314, 15.409], [0.461, 9.756, 5.097], [5.039, 9.812, 18.036], [0.999, 1.764, 8.36], [4.159, 5.03, 10.343], [2.16, 6.698, 7.187], [0.798, 7.3, 9.444], [6.319, 3.76, 11.199], [4.944, 6.432, 6.724], [1.363, 0.512, 5.706], [7.789, 2.356, 9.244], [10.295, 8.146, 11.69], [7.773, 0.113, 7.951], [3.65, 1.143, 9.488], [8.379, 9.39, 5.781], [2.542, 0.22, 16.286], [7.14, 9.61, 6.838], [4.124, 10.233, 6.587], [3.674, 7.267, 7.359], [4.591, 2.388, 9.9], [10.28, 2.947, 6.187], [1.149, 7.369, 11.049], [7.516, 8.714, 14.334], [2.513, 9.799, 11.632], [7.686, 2.901, 10.82], [10.227, 1.471, 18.263], [0.056, 8.493, 7.244], [9.87, 8.713, 5.791], [6.247, 8.446, 11.85], [9.116, 8.732, 14.571], [2.513, 8.228, 11.166], [3.982, 3.379, 12.382], [6.538, 8.272, 15.522], [8.217, 2.085, 14.264], [9.252, 5.818, 6.24], [8.962, 2.128, 6.725], [0.981, 8.237, 14.978], [1.854, 1.28, 15.312], [9.746, 4.379, 5.596], [3.961, 7.389, 8.954], [6.796, 8.162, 7.501], [7.65, 5.815, 6.646], [4.055, 0.388, 8.081], [0.745, 3.134, 7.503], [3.576, 0.106, 10.711], [5.224, 6.703, 22.372], [8.661, 6.71, 20.21], [6.925, 2.898, 19.738], [10.141, 8.405, 16.47], [5.224, 2.819, 23.846], [3.538, 6.648, 19.28], [3.474, 4.115, 23.476], [1.943, 0.466, 18.428], [1.724, 2.82, 23.848], [6.975, 9.366, 23.473], [10.474, 0.336, 22.087], [6.974, 2.865, 21.891], [5.26, 0.151, 16.656], [5.227, 8.071, 23.844], [5.224, 0.012, 23.898], [5.279, 1.78, 20.323], [3.472, 2.864, 21.891], [0.379, 9.501, 13.506], [3.474, 9.366, 23.473], [3.811, 10.439, 18.857], [6.972, 4.115, 23.476], [8.974, 5.765, 18.364], [6.49, 9.771, 18.879], [7.254, 7.768, 13.01], [3.474, 0.337, 22.084], [7.261, 1.895, 17.932], [8.722, 6.702, 22.374], [10.478, 8.116, 21.887], [1.442, 10.033, 20.114], [3.286, 2.489, 17.778], [10.474, 9.363, 23.475], [9.073, 6.557, 16.297], [3.475, 5.588, 22.087], [4.727, 8.2, 17.94], [2.977, 4.768, 19.501], [1.724, 6.701, 22.371], [0.463, 0.636, 14.68], [5.337, 2.68, 14.576], [3.228, 4.309, 14.838], [8.725, 8.07, 23.845], [8.724, 0.012, 23.903], [7.03, 7.874, 19.709], [1.752, 2.112, 19.969], [10.351, 7.208, 18.209], [10.475, 2.863, 21.894], [10.316, 2.923, 19.677], [8.389, 0.258, 18.603], [3.689, 2.973, 19.72], [8.875, 4.015, 16.113], [5.225, 1.452, 22.373], [3.475, 8.115, 21.889], [1.724, 5.261, 23.899], [5.224, 5.261, 23.9], [5.328, 6.766, 16.406], [1.724, 1.452, 22.375], [8.726, 2.821, 23.848], [8.839, 9.178, 19.691], [2.944, 1.745, 14.19], [8.72, 5.261, 23.902], [6.973, 5.588, 22.086], [5.451, 3.76, 18.742], [6.978, 8.116, 21.888], [1.724, 8.07, 23.842], [6.977, 0.34, 22.086], [1.725, 0.011, 23.901], [0.332, 8.479, 19.78], [10.473, 4.115, 23.478], [1.794, 7.091, 20.169], [5.302, 6.843, 20.25], [6.051, 4.993, 15.88], [8.726, 1.453, 22.377], [10.472, 5.588, 22.088], [9.265, 0.092, 12.7], [7.134, 6.71, 18.093], [4.395, 9.573, 14.646], [9.547, 1.864, 16.099], [4.088, 7.474, 15.013], [7.179, 4.075, 14.369], [2.515, 9.694, 13.272], [9.304, 9.907, 10.675], [8.64, 1.602, 20.242], [8.525, 4.114, 19.547], [2.292, 6.339, 14.117], [2.071, 4.372, 17.018], [0.241, 4.385, 18.384], [0.736, 5.327, 15.477], [9.346, 5.858, 11.9], [8.944, 5.348, 13.946], [5.326, 2.46, 16.862], [3.602, 6.022, 17.36], [8.952, 10.137, 16.803]]}, "structure_after_r2SCAN": {"cell_angstrom": [10.5, 10.5, 29.0], "elements": "O O O O O O Si O O O O O Si Si O O Si O O Si O O Si Si O O O Si O Si Si O O O O O Si O O O Si O O Si Si Si O Si Si Si Si Si O O Si Si O O O O O Si O O Si O O O O O O O Hf O Hf Hf O Hf Hf Hf O Hf O O O O O O O Hf Hf O Hf Hf O O O O Hf O O O Hf O O O O Hf O O O O O Hf O O O Hf Hf Hf O Hf O O O Hf Hf O O O O O O O O O O Hf Hf O O O Hf O O O Gd Gd O Gd O Gd O O Ca Gd O O Ca O Gd O O", "tags": "1101110100001111010000111111010101100110101000101111100111111001100000012111212122221221212121112122112121121112211121111222212211221222212111221111111111111111111", "positions_angstrom": [[8.962, 3.664, 11.26], [1.155, 9.422, 17.65], [5.738, 10.232, 6.21], [5.258, 9.356, 12.456], [1.442, 2.505, 15.96], [7.441, 1.488, 11.689], [6.43, 6.566, 7.438], [1.516, 5.944, 11.712], [1.25, 0.537, 7.323], [0.655, 1.933, 5.203], [3.642, 8.702, 6.648], [6.142, 5.999, 8.96], [4.794, 3.66, 10.843], [4.909, 6.445, 9.915], [10.056, 1.186, 9.001], [7.463, 8.997, 10.707], [0.728, 7.141, 7.839], [2.2, 1.88, 9.362], [9.621, 7.134, 5.292], [8.644, 1.46, 8.177], [10.139, 5.967, 7.596], [3.02, 0.403, 5.53], [4.089, 3.098, 13.863], [8.078, 0.882, 13.081], [5.548, 7.132, 11.187], [7.22, 10.27, 13.912], [1.151, 10.274, 11.36], [9.922, 5.356, 15.235], [0.461, 9.756, 5.097], [5.368, 9.858, 17.905], [0.999, 1.764, 8.36], [4.172, 5.047, 10.267], [2.16, 6.698, 7.187], [0.82, 7.377, 9.428], [6.4, 3.803, 11.058], [4.944, 6.432, 6.724], [1.363, 0.512, 5.706], [7.79, 2.381, 9.191], [10.522, 8.026, 11.737], [7.773, 0.113, 7.951], [3.69, 1.193, 9.459], [8.379, 9.39, 5.781], [2.865, 0.221, 16.078], [7.14, 9.61, 6.838], [4.124, 10.233, 6.587], [3.674, 7.267, 7.359], [4.642, 2.456, 9.749], [10.28, 2.947, 6.187], [1.368, 7.349, 11.002], [7.735, 8.715, 14.273], [2.697, 9.79, 11.591], [7.709, 2.843, 10.787], [10.559, 1.491, 18.134], [0.056, 8.493, 7.244], [9.87, 8.713, 5.791], [6.372, 8.433, 11.791], [9.338, 8.768, 14.463], [2.713, 8.227, 11.078], [4.092, 3.391, 12.25], [6.853, 8.258, 15.513], [8.428, 2.063, 14.116], [9.252, 5.818, 6.24], [8.962, 2.128, 6.725], [1.201, 8.229, 14.85], [2.105, 1.275, 15.147], [9.746, 4.379, 5.596], [3.961, 7.389, 8.954], [6.796, 8.162, 7.501], [7.65, 5.815, 6.646], [4.055, 0.388, 8.081], [0.745, 3.134, 7.503], [3.696, 0.177, 10.684], [5.583, 6.767, 22.187], [9.004, 6.765, 20.049], [7.266, 2.96, 19.578], [10.42, 8.443, 16.379], [5.582, 2.883, 23.66], [3.883, 6.684, 19.155], [3.832, 4.179, 23.29], [2.254, 0.516, 18.265], [2.083, 2.884, 23.663], [7.334, 9.43, 23.288], [10.833, 0.4, 21.902], [7.332, 2.929, 21.706], [5.596, 0.191, 16.522], [5.585, 8.135, 23.658], [5.582, 0.075, 23.712], [5.636, 1.836, 20.142], [3.83, 2.928, 21.706], [0.539, 9.491, 13.42], [3.833, 9.43, 23.288], [4.127, 10.51, 18.688], [7.33, 4.179, 23.29], [9.313, 5.811, 18.251], [6.821, 9.809, 18.746], [7.364, 7.79, 12.966], [3.833, 0.401, 21.899], [7.625, 1.952, 17.77], [9.08, 6.765, 22.188], [10.836, 8.18, 21.702], [1.781, 10.098, 19.937], [3.619, 2.518, 17.625], [10.833, 9.427, 23.289], [9.413, 6.574, 16.18], [3.834, 5.652, 21.901], [5.044, 8.249, 17.793], [3.315, 4.803, 19.334], [2.082, 6.765, 22.186], [0.697, 0.65, 14.528], [5.59, 2.676, 14.35], [3.524, 4.314, 14.733], [9.083, 8.134, 23.659], [9.082, 0.076, 23.717], [7.373, 7.919, 19.557], [2.087, 2.171, 19.789], [10.688, 7.253, 18.074], [10.833, 2.927, 21.708], [10.645, 2.957, 19.522], [8.706, 0.299, 18.487], [4.03, 3.013, 19.564], [9.13, 4.041, 15.86], [5.584, 1.516, 22.188], [3.834, 8.178, 21.704], [2.082, 5.325, 23.714], [5.582, 5.325, 23.715], [5.647, 6.766, 16.311], [2.082, 1.515, 22.19], [9.084, 2.885, 23.663], [9.188, 9.216, 19.526], [3.148, 1.763, 13.996], [9.079, 5.325, 23.716], [7.331, 5.651, 21.901], [5.786, 3.828, 18.605], [7.336, 8.18, 21.703], [2.082, 8.134, 23.657], [7.335, 0.403, 21.9], [2.083, 0.075, 23.716], [0.682, 8.536, 19.622], [10.832, 4.179, 23.292], [2.141, 7.156, 19.996], [5.656, 6.889, 20.079], [6.328, 4.977, 15.741], [9.084, 1.517, 22.191], [10.83, 5.652, 21.902], [9.378, 0.062, 12.521], [7.473, 6.736, 17.957], [4.624, 9.625, 14.6], [9.793, 1.894, 15.981], [4.427, 7.474, 14.892], [7.45, 4.117, 14.155], [2.683, 9.671, 13.211], [9.491, 9.7, 10.557], [8.977, 1.659, 20.078], [8.865, 4.16, 19.405], [2.612, 6.382, 14.033], [2.392, 4.397, 16.894], [0.531, 4.414, 18.213], [1.019, 5.301, 15.269], [9.761, 5.611, 11.732], [9.214, 5.472, 13.777], [5.664, 2.53, 16.692], [3.923, 6.082, 17.232], [9.248, 10.157, 16.693]]}, "run_times": ["melt and quench of 2 cells with the learned potential PET-MAD, 64 runs (163 atoms): 2,271 to 5,568 s each on 4 vCPUs (AMD EPYC, Intel Xeon).", "r²SCAN relaxation in VASP, 127 runs (163 atoms): 936 to 10,244 s each on 16 vCPUs (AMD EPYC, Intel Xeon).", "HSE06 single point in VASP, 4 runs (163 atoms): 1,462 to 2,427 s each on 16 vCPUs (AMD EPYC, Intel Xeon)."]}